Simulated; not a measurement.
{"property": "hyperfine couplings of a paramagnetic defect, as ESR and ENDOR would see them", "host": "zinc-blende InP", "formula": "InP", "defect": "Ru on a site of In", "symbol": "Ru_In", "charge": -1, "spin_S": "1", "method": "Every coupling is calculated by DFT, and not measured, in the plane-wave PAW program VASP 6.6.1 (a patched build), with the tensors as in Szász, Hornos, Marsman and Gali (Phys. Rev. B 88, 075202). Each is under its method's name: the screened hybrid HSE06; DD-PBE0, an unscreened hybrid with a share of 1/ε∞ = 0.103 of exact exchange (with ε∞ from r²SCAN in our DFT code); the meta-GGA r²SCAN; or the GGA PBEsol. With less exact exchange a trapped carrier tends to spread further. The cell has 216 sites, on r²SCAN's lattice from our DFT code, with one mean-value k-point, a cutoff of 400 eV and the PAW files In, P_GW and Ru_sv_GW. The starting structure and the spin came from an earlier search over sites, shapes and spins, in r²SCAN and HSE06 in our DFT code. HSE06 relaxed it at that spin, aiming at forces under 0.05 eV/Å. Each method was then made self-consistent at that one structure and spin, from HSE06's orbitals. To show the one k-point's error, which is probably smaller in the hybrids, PBEsol was also run on a 2×2×2 Monkhorst–Pack mesh. The contact term includes VASP's perturbative term for the core's polarisation at Ru, which VASP finds with a GGA's potential in every method. It leaves out the frozen core's polarisation at In and P. No quadrupole coupling is given for In, as the field gradient there depends too much on the PAW file or on spin–orbit coupling. No zero-field splitting is given, since this method can't give one for spins on heavier atoms or on separate anions. The calculation is scalar-relativistic, with no spin–orbit coupling, and so has no g shift and no orbital term. It has no vibrations either. Nuclear spins, moments and abundances are from EasySpin's table, after Stone (IAEA INDC(NDS)-0658 and 0650).", "lab_check": "For transition-metal guests' own nuclei, the method missed its check against 28 measured couplings: HSE06's median error in a coupling's size was 39%, with 8 within 30%. DD-PBE0's was 39%, r²SCAN's 51% and PBEsol's 48%. Even the 16 d³ and d⁵ ions of V to Fe, which have little orbital moment, were all too small in size in HSE06, by 30 to 57%. The 5 d⁷ and d⁸ ions of Co, Ni and Cu, whose orbital term is left out, were all too large, by 15 to 216%. For nuclei other than transition-metal guests' own, the method passed its check against 73 measured couplings of 45 centres: HSE06's median error in a coupling's size was 7%, with 65 within 30%. DD-PBE0's was 7%, r²SCAN's 10% and PBEsol's 19%. HSE06's median error in 16 measured quadrupole couplings' sizes was 8%, and 58 of 71 centres had the point group of their source's model. Signs weren't checked, and many of the measured values were read from abstracts or from others' tables. Another 8 measured centres have no finished calculation.", "known_error": "In tests in HSE06 on a few centres, the largest coupling of the atom with the most spin changed by up to 7% in a cell twice as large (5 centres, in SiC, AlN, Si₃N₄ and HfO₂), by up to 3% with a higher cutoff and finer grids (9 centres), and by under 1% when relaxed further (10). In the first two of those tests, weaker couplings changed by up to 11% and 6%. All of those were at the Γ point. For five more centres in smaller cells of InGaZnO₄, In₂O₃ and ZnO, three of them at a mean-value point, the higher cutoff and finer grids changed none by over 4%. In narrower gaps the spin reaches further, and the errors are larger: for Se⁺ in Si, in PBEsol, 512 sites on a mesh changed the nearest Si's coupling by about 20%, and a weaker one by over a factor of two. Each PAW file was tested on a few small radicals or free ions, against all-electron X2C in PySCF in the same functional, with the coupling's operator by our own code. Each isotope below has VASP's error in a for the worst test with s-like spin, and for the worst with pure p or d spin, whose a comes from polarisation alone, where there was such a test. Those errors are percentages of the all-electron HSE06 value, and a positive one lies on the side away from zero. With p or d spin, much of r²SCAN's and PBEsol's difference from HSE06 in a is this error in the core's treatment, so b and the atoms' spins compare the functionals more fairly. The field gradients weren't tested in that way. Quadrupole couplings of B, Zn, Ga, Ge and In may be somewhat off. Searching 47 defects again, with three times the random moves, found a state that was over 0.1 eV lower at 5 of their 154 stable charges (3%), all in oxides.", "definitions": "Couplings are for H = S·A·I, with the state's whole spin S, and include the sign of the isotope's magnetic moment. The isotropic part a is the contact term. The axial part b is half of the dipolar principal value of largest size, so an axial tensor has a + 2b along its axis and a − b across it. At g = 2, 28.0 MHz splits a line by 1 mT. Vzz is the electric field gradient's principal value of largest size, and η is |Vxx − Vyy|/|Vzz|. In the methods other than HSE06, b and Vzz are from the principal values whose axes lie nearest to HSE06's. An atom's spin is the net spin, in electrons, of all the space that is nearer to it than to any other atom, so a vacancy's is shared among its neighbours. The parts by angular momentum are those within its PAW sphere, which misses much of a diffuse orbital and can take in some of a neighbour's. Places are in Å from the defect's middle. They and the axes are in the Cartesian frame of the primitive cell below. A small v is a vacancy.", "notes": ["Another state, with S = 0, was relaxed too, and in HSE06 lies 0.09 eV above this one, which is too close to tell which is the ground state.", "Spin lies in the d shell of Ru. Except in high-spin d⁵ and octahedral d³, the missing orbital term can change its couplings by up to a factor of three, or even their sign.", "The quadrupole coupling of Ru may be somewhat off, through its PAW file."], "structure_in_HSE06": {"in_words": "One Ru lies on a 4-fold site of In, with 4 P at 2.29 to 2.35 Å.", "atoms_as_element_x_y_z_spin": ["Ru 0.00 0.00 0.00 1.21", "P -1.30 -1.34 1.33 0.01", "P 1.27 -1.45 -1.31 0.09", "P 1.28 1.31 1.45 0.09", "P -1.42 1.33 -1.33 0.09"]}, "spin_on_all_atoms_by_element": {"HSE06": {"In": 0.32, "P": 0.47, "Ru": 1.21}, "DD-PBE0": {"In": 0.36, "P": 0.58, "Ru": 1.06}, "r²SCAN": {"In": 0.34, "P": 0.57, "Ru": 1.09}, "PBEsol": {"In": 0.42, "P": 0.7, "Ru": 0.88}, "PBEsol on the mesh": {"In": 0.41, "P": 0.7, "Ru": 0.89}}, "isotopes": {"¹⁰¹Ru": {"I": "5/2", "γ/2π_MHz/T": -2.195, "Q_barn": 0.46, "natural_abundance_percent": 17.06, "tests_on_radicals": {"with pure d spin": {"all_electron_a_in_HSE06_MHz": 149, "VASP's_error_percent": {"HSE06": 1, "r²SCAN": 4, "PBEsol": 0}}}}, "¹¹⁵In": {"I": "9/2", "γ/2π_MHz/T": 9.386, "Q_barn": 0.77, "natural_abundance_percent": 95.71, "tests_on_radicals": {"with s-like spin": {"all_electron_a_in_HSE06_MHz": 3007, "VASP's_error_percent": {"HSE06": -1, "r²SCAN": 1, "PBEsol": 4}}, "with pure p spin": {"all_electron_a_in_HSE06_MHz": -489, "VASP's_error_percent": {"HSE06": 8, "r²SCAN": 53, "PBEsol": 2}}, "VASP's_error_in_b_in_HSE06_percent": 2}}, "³¹P": {"I": "1/2", "γ/2π_MHz/T": 17.251, "natural_abundance_percent": 100.0, "tests_on_radicals": {"with s-like spin": {"all_electron_a_in_HSE06_MHz": 1159, "VASP's_error_percent": {"HSE06": 2, "r²SCAN": -4, "PBEsol": 3}}, "with pure p spin": {"all_electron_a_in_HSE06_MHz": 131, "VASP's_error_percent": {"HSE06": 14, "r²SCAN": -21, "PBEsol": 31}}, "VASP's_error_in_b_in_HSE06_percent": -1}}}, "about_the_shells": "No symmetry was imposed on the runs. The approximate point group has those of the crystal's operations that keep the nearby atoms within 0.07 Å (0.2 Å in a flexible network, if its bonds match), and the main spins and their couplings within 15%, in HSE06 or on a mesh if one was run. Spins and tensors are averaged over it, since the supercell and its k-point often have less symmetry than the defect. Where they split like nuclei by more than that, the group found is too low. A shell is the nuclei of one element that lie about as far from the defect's middle and whose principal values match within about 5% of the largest, by symmetry or by chance. Its values are their mean, and its place, neighbours and axis are those of one of them. Only the defect's own atoms, those with the most spin and the most strongly coupled are given, and none that lies nearly as close to the defect's image in the next cell. The values are for one frozen structure, whose spin can be gathered on fewer atoms than ESR finds. A real centre that hops or tunnels between like distortions shows their average, and one on another of the host's sites may differ.", "approximate_point_group": "C3v", "shells": [{"nucleus": "¹⁰¹Ru", "count": 1, "role": "the defect's own and the one with the most spin in HSE06", "place_Å": "0.00 0.00 0.00", "neighbours": "4 P at 2.29 to 2.35 Å", "spin_on_each_atom": {"HSE06": 1.212, "DD-PBE0": 1.058, "r²SCAN": 1.088, "PBEsol": 0.879, "PBEsol on the mesh": 0.887}, "spin_in_its_sphere_in_HSE06": {"s": 0.005, "p": 0.034, "d": 0.966, "f": -0.001}, "isotropic_a_MHz": {"HSE06": 40.7, "DD-PBE0": 31.0, "r²SCAN": 46.2, "PBEsol": 16.2, "PBEsol on the mesh": 16.3}, "core's_part_of_a_in_HSE06_MHz": 13.2, "axial_b_MHz": {"HSE06": 16.3, "DD-PBE0": 14.5, "r²SCAN": 13.6, "PBEsol": 12.4, "PBEsol on the mesh": 10.7}, "principal_values_in_HSE06_MHz": [73.3, 24.5, 24.5], "axis_of_b_in_HSE06": "-0.58 -0.58 0.58", "quadrupole_coupling_eQVzz/h_MHz": {"HSE06": 168, "DD-PBE0": 149, "r²SCAN": 151, "PBEsol": 125, "PBEsol on the mesh": 108}, "η_in_HSE06": 0.0}, {"nucleus": "¹¹⁵In", "count": 6, "place_Å": "2.86 -2.95 0.00", "from_the_nearest_atom_with_the_most_spin_Å": 4.12, "neighbours": "4 P at 2.55 to 2.57 Å", "spin_on_each_atom": {"HSE06": 0.03, "DD-PBE0": 0.031, "r²SCAN": 0.03, "PBEsol": 0.032, "PBEsol on the mesh": 0.03}, "spin_in_its_sphere_in_HSE06": {"s": 0.01, "p": 0.012, "d": 0.005}, "isotropic_a_MHz": {"HSE06": 135, "DD-PBE0": 148, "r²SCAN": 151, "PBEsol": 154, "PBEsol on the mesh": 144}, "axial_b_MHz": {"HSE06": 4.39, "DD-PBE0": 4.26, "r²SCAN": 4.44, "PBEsol": 3.89, "PBEsol on the mesh": 3.71}, "principal_values_in_HSE06_MHz": [143, 131, 129], "axis_of_b_in_HSE06": "0.35 -0.41 0.84"}, {"nucleus": "¹¹⁵In", "count": 3, "place_Å": "-2.89 -2.90 0.02", "from_the_nearest_atom_with_the_most_spin_Å": 4.1, "neighbours": "4 P at 2.56 to 2.59 Å", "spin_on_each_atom": {"HSE06": 0.018, "DD-PBE0": 0.019, "r²SCAN": 0.019, "PBEsol": 0.021, "PBEsol on the mesh": 0.021}, "spin_in_its_sphere_in_HSE06": {"s": 0.008, "p": 0.009, "d": 0.001}, "isotropic_a_MHz": {"HSE06": 101, "DD-PBE0": 113, "r²SCAN": 115, "PBEsol": 121, "PBEsol on the mesh": 121}, "axial_b_MHz": {"HSE06": 2.82, "DD-PBE0": 2.81, "r²SCAN": 3.1, "PBEsol": 2.63, "PBEsol on the mesh": 2.73}, "principal_values_in_HSE06_MHz": [107, 98.9, 98.0], "axis_of_b_in_HSE06": "0.48 0.48 0.74"}, {"nucleus": "³¹P", "count": 3, "place_Å": "1.28 1.31 1.45", "from_the_nearest_atom_with_the_most_spin_Å": 2.34, "neighbours": "1 Ru at 2.34 Å and 3 In at 2.55 to 2.58 Å", "spin_on_each_atom": {"HSE06": 0.09, "DD-PBE0": 0.101, "r²SCAN": 0.101, "PBEsol": 0.106, "PBEsol on the mesh": 0.104}, "spin_in_its_sphere_in_HSE06": {"s": 0.008, "p": 0.007, "d": 0.01}, "isotropic_a_MHz": {"HSE06": 93.1, "DD-PBE0": 93.6, "r²SCAN": 96.2, "PBEsol": 91.1, "PBEsol on the mesh": 86.7}, "axial_b_MHz": {"HSE06": 4.69, "DD-PBE0": 6.51, "r²SCAN": 6.03, "PBEsol": 7.58, "PBEsol on the mesh": 7.37}, "principal_values_in_HSE06_MHz": [102, 88.4, 88.3], "axis_of_b_in_HSE06": "0.53 0.53 0.67"}, {"nucleus": "³¹P", "count": 1, "caution": "Some of these results are doubtful; see the notes after them.", "place_Å": "-1.30 -1.34 1.33", "from_the_nearest_atom_with_the_most_spin_Å": 2.29, "neighbours": "1 Ru at 2.29 Å and 3 In at 2.57 to 2.59 Å", "spin_on_each_atom": {"HSE06": 0.006, "DD-PBE0": 0.021, "r²SCAN": 0.012, "PBEsol": 0.034, "PBEsol on the mesh": 0.041}, "spin_in_its_sphere_in_HSE06": {"s": -0.004, "p": -0.025, "d": 0.01}, "isotropic_a_MHz": {"HSE06": -35.5, "DD-PBE0": -21.5, "r²SCAN": -25.1, "PBEsol": -10.3, "PBEsol on the mesh": 7.14}, "axial_b_MHz": {"HSE06": -4.16, "DD-PBE0": -2.62, "r²SCAN": -3.65, "PBEsol": -1.48, "PBEsol on the mesh": -0.95}, "principal_values_in_HSE06_MHz": [-43.8, -31.3, -31.3], "axis_of_b_in_HSE06": "-0.58 -0.58 0.58", "notes_on_the_results": {"caution": ["Between the one k-point and the mesh, PBEsol differs by over a third in this shell's largest hyperfine coupling, so every method is rough there."]}}, {"nucleus": "³¹P", "count": 6, "place_Å": "-4.46 1.44 -4.39", "from_the_nearest_atom_with_the_most_spin_Å": 6.43, "neighbours": "4 In at 2.55 to 2.57 Å", "spin_on_each_atom": {"HSE06": 0.019, "DD-PBE0": 0.022, "r²SCAN": 0.023, "PBEsol": 0.024, "PBEsol on the mesh": 0.024}, "spin_in_its_sphere_in_HSE06": {"s": 0.003, "p": 0.009}, "isotropic_a_MHz": {"HSE06": 34.3, "DD-PBE0": 39.8, "r²SCAN": 42.7, "PBEsol": 47.5, "PBEsol on the mesh": 43.0}, "axial_b_MHz": {"HSE06": 2.85, "DD-PBE0": 3.11, "r²SCAN": 3.16, "PBEsol": 3.23, "PBEsol on the mesh": 3.24}, "principal_values_in_HSE06_MHz": [40.0, 31.7, 31.3], "axis_of_b_in_HSE06": "0.61 -0.51 0.61"}, {"nucleus": "¹¹⁵In", "count": 6, "place_Å": "5.86 -5.93 0.03", "from_the_nearest_atom_with_the_most_spin_Å": 8.34, "neighbours": "4 P at 2.56 Å", "spin_on_each_atom": {"HSE06": 0.004, "DD-PBE0": 0.005, "r²SCAN": 0.005, "PBEsol": 0.006, "PBEsol on the mesh": 0.006}, "spin_in_its_sphere_in_HSE06": {"s": 0.002, "p": 0.002}, "isotropic_a_MHz": {"HSE06": 20.3, "DD-PBE0": 26.4, "r²SCAN": 26.7, "PBEsol": 34.5, "PBEsol on the mesh": 28.3}, "axial_b_MHz": {"HSE06": 0.73, "DD-PBE0": 0.79, "r²SCAN": 0.83, "PBEsol": 0.81, "PBEsol on the mesh": 0.77}, "principal_values_in_HSE06_MHz": [21.7, 19.6, 19.4], "axis_of_b_in_HSE06": "0.37 -0.37 0.85"}, {"nucleus": "¹¹⁵In", "count": 3, "caution": "Some of these results are doubtful; see the notes after them.", "place_Å": "2.82 -0.07 -2.85", "from_the_nearest_atom_with_the_most_spin_Å": 4.01, "neighbours": "4 P at 2.57 to 2.58 Å", "spin_on_each_atom": {"HSE06": 0.003, "DD-PBE0": 0.005, "r²SCAN": 0.003, "PBEsol": 0.006, "PBEsol on the mesh": 0.009}, "spin_in_its_sphere_in_HSE06": {"s": -0.001, "p": -0.002, "d": 0.002}, "isotropic_a_MHz": {"HSE06": -12.8, "DD-PBE0": -7.68, "r²SCAN": -13.1, "PBEsol": -2.84, "PBEsol on the mesh": 16.2}, "axial_b_MHz": {"HSE06": -1.3, "DD-PBE0": -1.03, "r²SCAN": -1.33, "PBEsol": -0.77, "PBEsol on the mesh": -0.67}, "principal_values_in_HSE06_MHz": [-15.3, -11.8, -11.1], "axis_of_b_in_HSE06": "-0.59 -0.55 0.59", "notes_on_the_results": {"caution": ["Between the one k-point and the mesh, PBEsol differs by over a third in this shell's largest hyperfine coupling, so every method is rough there."]}}], "agreement_between_methods": {"about": "Each is against HSE06. The overlap is 1 − Σ|s − s′|/Σ(|s| + |s′|) over all atoms, and is 1 where their spins are the same. The counts and the mean are over the shells above that have a principal value of 5 MHz or more in HSE06, and the mean is of the changes' sizes, in the principal value whose axis lies nearest to that of HSE06's largest.", "DD-PBE0": {"overlap_of_the_atoms'_spins": 0.92, "shells_with_the_same_sign_of_a": "8 of 8", "same_strongest_shell": true, "mean_change_in_the_largest_principal_value_percent": 20}, "r²SCAN": {"overlap_of_the_atoms'_spins": 0.94, "shells_with_the_same_sign_of_a": "8 of 8", "same_strongest_shell": true, "mean_change_in_the_largest_principal_value_percent": 14}, "PBEsol": {"overlap_of_the_atoms'_spins": 0.83, "shells_with_the_same_sign_of_a": "8 of 8", "same_strongest_shell": true, "mean_change_in_the_largest_principal_value_percent": 40}}, "host_crystal": {"space_group": "F-43m", "primitive_cell_Å": ["2.9534 -2.9534 0.0000", "-2.9534 0.0000 -2.9533", "2.9534 2.9534 0.0000"], "supercell_matrix": [[-3, -6, -3], [-3, 0, 3], [-3, 0, -3]], "nearest_image_Å": 17.7}, "run_times": ["a rough start in PBEsol or PBEsol+U, an HSE06 relaxation, and the couplings in HSE06 and then in the three other methods, and in PBEsol on a mesh, in VASP (216 atoms): 44,797 s on 32 vCPUs (AMD EPYC).", "a rough start in PBEsol or PBEsol+U and an HSE06 relaxation of the other state, in VASP (216 atoms): 20,813 s on 32 vCPUs (Intel Xeon)."]}